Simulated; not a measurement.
{"formula": "SrIrPtGa2", "space_group": "P4/nmm", "property": "Mössbauer parameters", "of": {"nucleus": "193Ir"}, "method": {"name": "r²SCAN", "program": "dft", "known_error": "These runs use's own PAW data, which differ from the ground state's."}, "notes": ["Spin–orbit coupling is left out, which can move the gradients at and beside Ir and Pt. In our tests it moved some heavy elements' by next to nothing, and Bi's in Bi₂Se₃ by over half."], "values": {"sites": {"Ir": {"isomer_shift_mm_per_s": -0.22, "quadrupole_splitting_mm_per_s": 3.9, "Vzz_1e21_V_per_m2": 25.3, "asymmetry": 0, "Vzz_axis": "along c"}}}, "structure": {"origin_choice": 2, "cell": {"a": 4.352, "c": 10.23}, "sites": [["Sr", "2c", 0.25, 0.25, 0.2384], ["Ir", "2a", 0.75, 0.25, 0], ["Pt", "2c", 0.25, 0.25, 0.6285], ["Ga", "2b", 0.75, 0.25, 0.5], ["Ga", "2c", 0.25, 0.25, 0.8809]], "relaxed_in": "r²SCAN", "starting_structure": "a calculated one from the Open Quantum Materials Database"}, "ground_state": {"method": "r²SCAN", "program": "dft", "energy_above_hull_meV_per_atom": 4, "magnetic_order": "none"}, "notes_on_the_results": {"notes": ["The parameters are for atoms at rest. Velocities are for the γ ray of 73 keV. The splitting has the sign of eQVzz, for the ground level's tabulated quadrupole moment Q of +751 mb (Stone, IAEA, INDC(NDS)-0833, 2021).", "By Löwdin's projections in the DFT code, Ir's d orbitals hold 8.15 electrons, and dxy + dx²−y² − (dxz + dyz)/2 − dz² is −0.22, with z along the axis of Vzz. These counts move charge from anions to cations, so they compare only between sites with like neighbours, and to about 0.03 electron. A positive imbalance makes Vzz more positive, but uneven p orbitals, which aren't counted, often outweigh it.", "The isomer shift is against Ir metal, from the density at the nucleus by a straight line that is fitted to the measured shifts of 7 sites. So few sites make the known error itself unsure, and five of them are complex ions, which we calculated in salts of our own choice."]}, "run_times": {"this_property": ["r²SCAN single point with electric field gradients (10 atoms, 2,028 k-points): 2.2 min on 4 vCPUs (Intel Xeon).", "r²SCAN single point with electric field gradients on a coarser k-mesh as a check (10 atoms, 968 k-points): 25 s on 4 vCPUs (Intel Xeon).", "r²SCAN single point (10 atoms, 432 k-points): 24 s on 4 vCPUs (AMD EPYC).", "Together these used 12 vCPU-minutes."]}}